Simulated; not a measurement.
{"material": "ZrO2 with Sn on 6.25% of the cation sites, as a (001) film at -2% biaxial strain", "series": ["ZrO2 with 2 X on cation sites, in a cell of 32 formula units, as a (001) film at -2% strain: the element X changes", "Fluorite oxides with 2 Sn on cation sites, in a cell of 32 formula units, as a (001) film at -2% strain: the host changes", "ZrO2 with 2 Sn on cation sites, in a cell of 32 formula units, as a (001) film: the strain changes"], "method": "Plane-wave PAW DFT in our DFT code, with static nuclei, in a neutral periodic cell of 32 formula units, Zr30Sn2O64. Structures were searched with the learned potential PET-MAD, which also proposed the steps, and relaxed on r²SCAN+rVV10's forces at the k-point (¼, ¼, ¼). Values in r²SCAN, PBEsol and LDA are each relaxed again in that functional, on its own lattice, and HSE06's are single points on the r²SCAN+rVV10 structures. Energies, gaps and charges are taken on four k-points that include Γ, after a search for lower electronic states, which also tries spin in the main method, and in the others if the gap is narrow. A gap is between the last filled and the first empty level there, a defect's included. The smooth cutoff is centred at 570 eV, or 510 eV in HSE06. The film is a bulk cell with no surfaces, whose plane is held at this strain from the same composition's stress-free polar phase (positive is tensile). It can stretch and shear out of that plane. The polar phase's long axis is a, its polar and spacer layers alternate along b, and its polar axis is c. Space groups are those of the pure oxides. The starting state was tested for a plateau by relaxing its atoms further, towards 0.001 eV/Å, and then its cell if they moved, and any fall of over 0.5 meV per formula unit was kept. The reversed states and any minimum on a route weren't tested so. The cations are in one fixed quasi-random arrangement. Coordinations are Hoppe's effective ones, with their weighted bond lengths. The dopants' and vacancies' sites aren't searched again in the reversed state, so it can differ in energy. Uniform reversal is a climbing elastic band on which the rows of anions along c are held in step, as is the ions' net shift along a and b. The atoms are otherwise free. A barrier is its top over the starting state. That top wasn't tested for a second unstable direction, so a lower way may lie beside it. The polarisation is half the charge that a reversal moves along c, by Berry phases. Those phases, and the images' and the reversed state's energies, are at (¼, ¼, ¼). The steepest slope is the field along c at which the band's own path would run downhill throughout. Nothing is relaxed in a field, so it only estimates the intrinsic coercive field. Real films switch by nuclei and moving walls, at lower fields. The free path holds no atoms, and its barrier depends on the cell's size. It was searched with PET-MAD, on which its way between the saddles rests. The other methods have only the saddle that is highest in the main one.", "known_errors": ["The checks against measurements give mean differences, for r²SCAN+rVV10 unless another method is named. Our marks were set beforehand. A value's is in brackets, and changes between compositions or stresses have to be within 50% of their size, with 80% going the right way.", "The polarisation by the tetragonal route, against spontaneous ones inferred from Y-doped HfO2 films: 12% off on 3 values (mark 20%). This met our marks.", "That polarisation, against √3 times the remanent one of (111) HfO2 films with Ce, Y or Zr: 2.1 times as large on 5 values (mark 20%); the changes are 46% off; 2 of 2 go the right way. This missed our marks. A remanent value counts only the part of a film that is polar and switches.", "The steepest slope of a uniform reversal's energy against its polarisation, on the route where it's least, against the coercive fields along c of (111) HfO2 films with Ce, Y or Zr: 7.7 times as large on 5 values (mark 50%). This missed our marks. Films switch by nuclei and moving walls.", "Barriers have no measured values. Other dopants weren't checked, nor the effects of vacancies or strain.", "VASP's r²SCAN+rVV10 differs by 4% on 22 barriers (of 74 meV per formula unit on average).", "In undoped crystals, on 24 barriers (of 106 meV per formula unit on average), the differences from the RPA are 5% for r²SCAN+rVV10, 7% for r²SCAN, 5% for PBEsol, 9% for LDA and 12% for HSE06.", "The free path is searched twice, the second time harder, and the lower sound one is kept. ", "Our DFT code warns that the Berry phases' mesh is coarse, but 2×2×4 k-points changed 15 polarisations by 0.3% at most.", "Another quasi-random arrangement of the dopants changed 48 uniform barriers by 11% on average, and 37 meV per formula unit at most."], "doubts": ["Some of these results are doubtful; see the notes after them."], "starting_state": {"r²SCAN+rVV10": {"a_b_c_A": [5.17, 4.956, 5.149], "angles_deg": [90.2, 90.0, 90.0], "volume_per_cation_site_A3": 32.98, "by_element": {"Sn": {"coordination": 6.7, "bond_A": 2.108, "bader_charge_e": 2.62}, "Zr": {"coordination": 6.8, "bond_A": 2.131, "bader_charge_e": 2.69}, "O": {"coordination": 3.4, "bond_A": 2.128, "bader_charge_e": -1.34}}, "mean_anion_shifts_from_fluorite_A": {"tetragonal_along_a": 0.346, "polar_along_c": 0.301, "antipolar_along_c": 0.304}, "mean_stress_in_the_plane_GPa": -9.6}, "gap_eV": {"r²SCAN+rVV10": 4.31, "HSE06": 5.41}}, "uniform_reversal": {"by the tetragonal structure": {"motion": "The threefold oxygens go back through their fluorite sites, and the same layers end polar.", "barrier_meV_per_formula_unit": {"r²SCAN+rVV10": 46.2, "r²SCAN": 45.5, "PBEsol": 41.9, "LDA": 37.8, "HSE06": 41.1}, "polarisation_uC_per_cm2": {"r²SCAN+rVV10": 59.4, "r²SCAN": 57.5, "PBEsol": 59.7, "LDA": 60.9}, "steepest_slope_as_a_field_there_and_back_MV_per_cm": {"r²SCAN+rVV10": [11.2, 12.0], "r²SCAN": [10.4, 11.8], "PBEsol": [10.7, 11.1], "LDA": [10.7, 10.9]}, "reversed_state's_energy_meV_per_formula_unit": {"r²SCAN+rVV10": 0.7, "r²SCAN": 0.8, "PBEsol": 0.7, "LDA": 0.8}, "r²SCAN+rVV10": {"tetragonal_minimum": "yes", "anions'_mean_travel_against_the_cations_A": 0.603, "effective_charge_of_an_anion_over_that_travel_e": -2.03, "images": {"charge_switched_uC_per_cm2": [0.0, 7.7, 15.4, 23.3, 29.8, 43.9, 59.3, 73.8, 89.6, 95.6, 103.2, 111.0, 118.9], "energy_meV_per_formula_unit": [0.0, 7.7, 24.8, 39.4, 43.5, 31.4, 20.4, 31.4, 46.5, 42.8, 28.1, 9.5, 0.7], "largest_force_left_eV_per_A": 0.03}}, "top": {"r²SCAN+rVV10": {"a_b_c_A": [5.17, 4.956, 5.157], "angles_deg": [89.6, 90.0, 90.0], "volume_per_cation_site_A3": 33.03, "by_element": {"Sn": {"coordination": 5.9, "bond_A": 2.074, "bader_charge_e": 2.61}, "Zr": {"coordination": 6.5, "bond_A": 2.125, "bader_charge_e": 2.69}, "O": {"coordination": 3.3, "bond_A": 2.122, "bader_charge_e": -1.34}}, "mean_anion_shifts_from_fluorite_A": {"tetragonal_along_a": 0.292, "polar_along_c": -0.143, "antipolar_along_c": -0.11}, "mean_stress_in_the_plane_GPa": -10.3}, "gap_eV": {"r²SCAN+rVV10": 4.42, "HSE06": 5.53}}}, "with the layers changing roles": {"motion": "The spacer layers turn polar as the polar ones turn into spacers. Halfway is the Pbcn structure, or the tetragonal one where the antipolar shift vanishes.", "barrier_meV_per_formula_unit": {"r²SCAN+rVV10": 46.3, "r²SCAN": 44.8, "PBEsol": 42.5, "LDA": 38.1, "HSE06": 41.4}, "polarisation_uC_per_cm2": {"r²SCAN+rVV10": 59.4, "r²SCAN": 57.4, "PBEsol": 59.6, "LDA": 60.9}, "steepest_slope_as_a_field_there_and_back_MV_per_cm": {"r²SCAN+rVV10": [11.7, 11.7], "r²SCAN": [11.3, 11.2], "PBEsol": [11.3, 11.3], "LDA": [10.9, 10.8]}, "reversed_state's_energy_meV_per_formula_unit": {"r²SCAN+rVV10": 0.0, "r²SCAN": 0.0, "PBEsol": 0.0, "LDA": 0.0}, "antipolar_shift_near_halfway_A": {"r²SCAN+rVV10": 0.01, "r²SCAN": 0.01, "PBEsol": 0.01, "LDA": 0.01}, "r²SCAN+rVV10": {"anions'_mean_travel_against_the_cations_A": 0.603, "effective_charge_of_an_anion_over_that_travel_e": -2.03, "images": {"charge_switched_uC_per_cm2": [0.0, 9.9, 19.6, 30.5, 40.9, 50.7, 59.5, 68.2, 78.0, 88.4, 99.4, 109.0, 118.8], "energy_meV_per_formula_unit": [0.0, 12.5, 34.9, 46.3, 39.5, 29.2, 26.2, 29.3, 39.5, 46.3, 34.5, 12.2, 0.0], "largest_force_left_eV_per_A": 0.03}}, "top": {"r²SCAN+rVV10": {"a_b_c_A": [5.17, 4.956, 5.155], "angles_deg": [90.4, 90.0, 90.0], "volume_per_cation_site_A3": 33.02, "by_element": {"Sn": {"coordination": 6.1, "bond_A": 2.083, "bader_charge_e": 2.61}, "Zr": {"coordination": 6.5, "bond_A": 2.125, "bader_charge_e": 2.69}, "O": {"coordination": 3.3, "bond_A": 2.122, "bader_charge_e": -1.34}}, "mean_anion_shifts_from_fluorite_A": {"tetragonal_along_a": 0.292, "polar_along_c": -0.137, "antipolar_along_c": 0.11}, "mean_stress_in_the_plane_GPa": -10.4}, "gap_eV": {"r²SCAN+rVV10": 4.38, "HSE06": 5.47}}}, "across the cation planes": {"motion": "The threefold oxygens go on through a plane of cations, by the Pbcm structure. That moves charge the opposite way to the other two routes.", "barrier_meV_per_formula_unit": {"r²SCAN+rVV10": 121.0, "r²SCAN": 130.4, "HSE06": 149.3}, "polarisation_uC_per_cm2": {"r²SCAN+rVV10": 65.7, "r²SCAN": 66.9, "PBEsol": 65.9, "LDA": 66.6}, "steepest_slope_as_a_field_there_and_back_MV_per_cm": {"r²SCAN+rVV10": [13.1, 13.1], "r²SCAN": [13.7, 13.7]}, "reversed_state's_energy_meV_per_formula_unit": {"r²SCAN+rVV10": 0.2, "r²SCAN": 0.2, "PBEsol": 0.2, "LDA": 0.2}, "no_field": "In PBEsol and LDA the band takes another way, or is too irregular for one.", "r²SCAN+rVV10": {"anions'_mean_travel_against_the_cations_A": 0.685, "effective_charge_of_an_anion_over_that_travel_e": -1.97, "images": {"charge_switched_uC_per_cm2": [0.0, 8.0, 18.5, 32.2, 48.4, 65.7, 83.0, 99.2, 112.8, 123.3, 131.4], "energy_meV_per_formula_unit": [0.0, 7.4, 30.8, 67.5, 104.9, 120.9, 104.9, 67.6, 30.9, 7.6, 0.2], "largest_force_left_eV_per_A": 0.04}}, "top": {"r²SCAN+rVV10": {"a_b_c_A": [5.17, 4.956, 5.081], "volume_per_cation_site_A3": 32.55, "by_element": {"Sn": {"coordination": 5.9, "bond_A": 2.065, "bader_charge_e": 2.6}, "Zr": {"coordination": 6.0, "bond_A": 2.107, "bader_charge_e": 2.67}, "O": {"coordination": 3.0, "bond_A": 2.091, "bader_charge_e": -1.33}}, "mean_anion_shifts_from_fluorite_A": {"tetragonal_along_a": 0.372, "polar_along_c": 0.635, "antipolar_along_c": 0.635}, "mean_stress_in_the_plane_GPa": -7.8}, "gap_eV": {"r²SCAN+rVV10": 4.4, "HSE06": 5.46}}}}, "easiest_uniform_route": {"r²SCAN+rVV10": "by the tetragonal structure or with the layers changing roles (within 2 meV)", "r²SCAN": "with the layers changing roles or by the tetragonal structure (within 2 meV)", "HSE06": "by the tetragonal structure or with the layers changing roles (within 2 meV)"}, "lowest_free_path_found": {"search": "PET-MAD relaxed 14 paths, towards 3 reversed states. The one that was kept, by its r²SCAN+rVV10 top, began as the route across the cation planes, taken by single rows of oxygen. It has 6 high summits in PET-MAD, of which r²SCAN+rVV10 refined 1.", "barrier_meV_per_formula_unit": {"r²SCAN+rVV10": 26.6, "r²SCAN": 27.7, "PBEsol": 26.4, "LDA": 28.4, "HSE06": 31.2}, "PET-MAD": {"deepest_well_on_the_way_under_both_polar_states_meV_per_formula_unit": 30}, "r²SCAN+rVV10": {"barrier_eV_per_cell": 0.85, "barrier_over_the_lowest_uniform_one": 0.58, "rows_of_oxygen_at_the_top": {"under a fifth of the way": 0, "on their way": 1, "over four fifths of the way": 7}}, "top": {"r²SCAN+rVV10": {"a_b_c_A": [5.17, 4.956, 5.152], "angles_deg": [88.7, 90.0, 90.0], "volume_per_cation_site_A3": 32.99, "by_element": {"Sn": {"coordination": 6.7, "bond_A": 2.107, "bader_charge_e": 2.62}, "Zr": {"coordination": 6.6, "bond_A": 2.128, "bader_charge_e": 2.68}, "O": {"coordination": 3.4, "bond_A": 2.123, "bader_charge_e": -1.34}}, "mean_anion_shifts_from_fluorite_A": {"tetragonal_along_a": 0.303, "polar_along_c": 0.919, "antipolar_along_c": 0.913}, "mean_stress_in_the_plane_GPa": -8.8}, "gap_eV": {"r²SCAN+rVV10": 4.35, "HSE06": 5.45}}}, "changes": {"from": "ZrO2 with Sn on 6.25% of the cation sites, as a (001) film at 0% biaxial strain", "the barrier to uniform reversal by the tetragonal structure, in meV per formula unit": {"r²SCAN+rVV10": 3.2, "r²SCAN": 2.6, "PBEsol": 1.2, "LDA": -0.5, "HSE06": 0.2, "methods_agree_on_the_sign": "too close to tell"}, "the barrier to uniform reversal with the layers changing roles, in meV per formula unit": {"r²SCAN+rVV10": 7.1, "r²SCAN": 8.0, "PBEsol": 4.0, "LDA": 0.5, "HSE06": 5.0, "methods_agree_on_the_sign": "too close to tell"}, "the barrier to uniform reversal across the cation planes, in meV per formula unit": {"r²SCAN+rVV10": -10.9, "r²SCAN": -16.5, "HSE06": -18.5, "methods_agree_on_the_sign": "yes among these, but there is no value in PBEsol and LDA"}, "the barrier on the lowest free path found, in meV per formula unit": {"r²SCAN+rVV10": -8.4, "r²SCAN": -5.3, "PBEsol": -8.6, "LDA": -5.7, "HSE06": -0.2, "methods_agree_on_the_sign": "too close to tell", "note": "The two paths lead to different reversed states, by different routes, which the methods can rank differently."}, "the polarisation that reverses by the tetragonal structure, in μC/cm²": {"r²SCAN+rVV10": 7.7, "r²SCAN": 8.9, "PBEsol": 7.3, "LDA": 6.0, "methods_agree_on_the_sign": "yes"}, "the polarisation that reverses across the cation planes, in μC/cm²": {"r²SCAN+rVV10": -2.9, "r²SCAN": -4.1, "PBEsol": -2.4, "LDA": -1.1, "methods_agree_on_the_sign": "yes"}}, "r²SCAN+rVV10_structure_at_the_top_by_the_tetragonal_structure": {"cell_A": [[10.34, 0.0, 0.0], [0.0, 9.911, 0.0], [0.0, 0.071, 10.315]], "fractional_positions": {"Sn": "0.9890 0.0021 0.0307; 0.2617 0.5041 0.2785", "Zr": "0.9942 0.0039 0.5281; 0.0066 0.2473 0.2775; 0.0077 0.2433 0.7793; 0.9898 0.5029 0.0304; 0.9925 0.5039 0.5276; 0.0056 0.7484 0.2793; 0.0091 0.7451 0.7801; 0.2595 0.0047 0.2796; 0.2584 0.0017 0.7785; 0.2417 0.2440 0.0304; 0.2424 0.2489 0.5287; 0.2567 0.5020 0.7796; 0.2439 0.7438 0.0284; 0.2410 0.7461 0.5283; 0.4912 0.0045 0.0289; 0.4912 0.0045 0.5293; 0.5064 0.2475 0.2790; 0.5063 0.2465 0.7789; 0.4935 0.5039 0.0270; 0.4928 0.5039 0.5293; 0.5079 0.7468 0.2771; 0.5085 0.7453 0.7776; 0.7563 0.0043 0.2794; 0.7575 0.0039 0.7772; 0.7414 0.2456 0.0272; 0.7424 0.2465 0.5277; 0.7574 0.5049 0.2799; 0.7599 0.5041 0.7786; 0.7438 0.7469 0.0287; 0.7434 0.7474 0.5296", "O": "0.1435 0.1136 0.1548; 0.1067 0.1216 0.4038; 0.1443 0.1167 0.6533; 0.1044 0.1067 0.9061; 0.0835 0.3530 0.1215; 0.1592 0.3667 0.3771; 0.0874 0.3592 0.6284; 0.1644 0.3506 0.8744; 0.1450 0.6110 0.1567; 0.1033 0.6226 0.4051; 0.1441 0.6152 0.6524; 0.1074 0.6100 0.9032; 0.0880 0.8555 0.1222; 0.1595 0.8648 0.3798; 0.0885 0.8598 0.6293; 0.1693 0.8492 0.8713; 0.3937 0.1353 0.1505; 0.3562 0.1359 0.4010; 0.3934 0.1361 0.6502; 0.3550 0.1334 0.9008; 0.3358 0.3895 0.1357; 0.4094 0.3895 0.3842; 0.3390 0.3902 0.6337; 0.4106 0.3876 0.8849; 0.3953 0.6363 0.1447; 0.3539 0.6368 0.3941; 0.3940 0.6376 0.6450; 0.3578 0.6345 0.8958; 0.3377 0.8902 0.1297; 0.4134 0.8908 0.3793; 0.3377 0.8920 0.6277; 0.4160 0.8911 0.8785; 0.6432 0.1161 0.1519; 0.6061 0.1159 0.4016; 0.6433 0.1160 0.6515; 0.6058 0.1156 0.9018; 0.5859 0.3583 0.1272; 0.6598 0.3604 0.3783; 0.5874 0.3587 0.6280; 0.6615 0.3602 0.8777; 0.6441 0.6160 0.1517; 0.6052 0.6163 0.4019; 0.6440 0.6158 0.6521; 0.6081 0.6158 0.9018; 0.5895 0.8603 0.1273; 0.6620 0.8587 0.3781; 0.5893 0.8604 0.6282; 0.6651 0.8579 0.8769; 0.8940 0.1348 0.1451; 0.8557 0.1373 0.3951; 0.8942 0.1359 0.6454; 0.8549 0.1371 0.8948; 0.8348 0.3901 0.1303; 0.9108 0.3914 0.3793; 0.8363 0.3913 0.6285; 0.9137 0.3909 0.8786; 0.8940 0.6345 0.1516; 0.8549 0.6360 0.4004; 0.8948 0.6347 0.6509; 0.8575 0.6352 0.9010; 0.8403 0.8884 0.1351; 0.9102 0.8904 0.3842; 0.8404 0.8886 0.6345; 0.9150 0.8899 0.8858"}}, "notes_on_the_results": {"doubts": ["In PBEsol the band across the cation planes settled on another way than in r²SCAN+rVV10, so its top (116.4 meV per formula unit) isn't counted as this route's barrier.", "In LDA the band across the cation planes settled on another way than in r²SCAN+rVV10, so its top (114.5 meV per formula unit) isn't counted as this route's barrier.", "In PET-MAD the free path passes through a structure 30 meV per formula unit below both polar states. The barrier that is given counts from the start, and the climb out of that structure is larger."]}, "run_times": ["tighter r²SCAN+rVV10 relaxations of the phases in our DFT code, 6 runs (96 atoms): 51 to 88 s each on 8 vCPUs (AMD EPYC, AMD EPYC 9755).", "one route's r²SCAN+rVV10 relaxations and elastic bands in our DFT code, with starts and steps from PET-MAD, 3 runs (96 atoms): 598 to 1,025 s each on 8 vCPUs (AMD EPYC 9755).", "a search for paths with PET-MAD, and its r²SCAN+rVV10 saddles in our DFT code, 2 runs (96 atoms): 672 to 1,704 s each on 16 vCPUs (AMD EPYC 9755, Intel Xeon 6975P-C).", "r²SCAN+rVV10 single points in our DFT code, with a search for lower electronic states and Bader charges (96 atoms): 1,749 s on 8 vCPUs (AMD EPYC 9755).", "the phases, bands and saddle relaxed again in r²SCAN, in our DFT code, with steps from PET-MAD (96 atoms): 1,628 s on 8 vCPUs (AMD EPYC 9755).", "tighter r²SCAN relaxations of the phases in our DFT code (96 atoms): 244 s on 8 vCPUs (AMD EPYC 9755).", "r²SCAN single points in our DFT code, with a search for lower electronic states (96 atoms): 1,018 s on 8 vCPUs (AMD EPYC 9755).", "the phases, bands and saddle relaxed again in PBEsol, in our DFT code, with steps from PET-MAD (96 atoms): 1,875 s on 8 vCPUs (AMD EPYC 9755).", "tighter PBEsol relaxations of the phases in our DFT code (96 atoms): 241 s on 8 vCPUs (AMD EPYC 9755).", "PBEsol single points in our DFT code, with a search for lower electronic states (96 atoms): 190 s on 8 vCPUs (AMD EPYC 9755).", "the phases, bands and saddle relaxed again in LDA, in our DFT code, with steps from PET-MAD (96 atoms): 1,554 s on 8 vCPUs (AMD EPYC 9755).", "tighter LDA relaxations of the phases in our DFT code (96 atoms): 161 s on 8 vCPUs (AMD EPYC 9755).", "LDA single points in our DFT code, with a search for lower electronic states (96 atoms): 168 s on 8 vCPUs (AMD EPYC 9755).", "HSE06 single points in our DFT code, with a search for lower electronic states (96 atoms): 60 s on one H100.", "r²SCAN+rVV10 single points in our DFT code, with a search for lower electronic states and Berry phases (96 atoms): 1,934 s on 8 vCPUs (AMD EPYC 9755).", "r²SCAN single points in our DFT code, with a search for lower electronic states and Berry phases (96 atoms): 1,746 s on 8 vCPUs (AMD EPYC 9755).", "PBEsol single points in our DFT code, with a search for lower electronic states and Berry phases (96 atoms): 503 s on 8 vCPUs (AMD EPYC 9755).", "LDA single points in our DFT code, with a search for lower electronic states and Berry phases (96 atoms): 428 s on 8 vCPUs (AMD EPYC 9755)."]}